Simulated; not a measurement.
{"formula": "MgTe", "space_group": "R3m", "property": "Seebeck coefficient against doping and temperature", "of": {"carriers": "electrons"}, "method": {"name": "Boltzmann equation at a constant relaxation time, on HSE06's bands with spin–orbit coupling, as our own script fitted them to its levels and r²SCAN's", "program": "The DFT code and BoltzTraP2 26.3.1", "known_error": "In our only tests with gaps over 1 eV in r²SCAN, on three oxides and TiCoSb, whose gaps reach 2.2 eV, it fell short of all 14 measured coefficients, typically by a third. Our checks add no k-points between the lines that a note describes, so a value can occasionally be off by several times what they show, above all where many bands cross near an edge, as in a supercell."}, "notes": ["Each mass is that of one parabolic band with as many electrons and the same conductivity or Seebeck coefficient.", "The values without an axis are for grains of all orientations side by side.", "While one sign of carrier conducts, the coefficient depends on how the relaxation time changes with energy, and not on its length. The second set of values has scattering in proportion to the density of states, which in doped crystals missed measurements by more, nearly always falling short, and sometimes had the wrong sign.", "Doping only moves the Fermi level in the static crystal's bands, which is crude at 10²¹ per cm³. Phonon drag and polarons are left out, and whether the crystal can be so doped or so heated isn't calculated.", "The remaining notes are on the crystal's structure and ground state.", "The gap in r²SCAN+rVV10 is typically 20 to 30% too narrow, by our tests.", "With spin–orbit coupling a gap in r²SCAN+rVV10 is usually too narrow, so it needn't be nearer the real one than the gap without."], "caution": "Some of these results are doubtful; see the notes after them.", "structure": {"cell": {"a": 4.559, "c": 33.413}, "sites": [["Mg", "3a", 0, 0, 0], ["Mg", "3a", 0, 0, 0.222], ["Mg", "3a", 0, 0, 0.4444], ["Te", "3a", 0, 0, 0.0835], ["Te", "3a", 0, 0, 0.3056], ["Te", "3a", 0, 0, 0.528]], "relaxed_in": "r²SCAN+rVV10", "starting_structure": "a calculated one from the Alexandria database"}, "values": {"net_doping_per_cm3": [1e+18, 1e+19, 1e+20, 1e+21], "seebeck_coefficient_microvolt_per_K": {"300 K": [-278, -110, -41, null], "600 K": [-370, -186, -97, null], "900 K": [-451, -265, -159, null]}, "seebeck_coefficient_with_scattering_by_density_of_states_microvolt_per_K": {"300 K": [-233, -75, 20, null], "600 K": [-317, -134, 6, null], "900 K": [-370, -179, -22, null]}, "seebeck_coefficient_by_axis_microvolt_per_K": {"a": {"300 K": [-278, -110, -41, null], "600 K": [-371, -186, -103, null], "900 K": [-455, -270, -172, null]}, "c": {"300 K": [-278, -110, -39, null], "600 K": [-370, -185, -85, null], "900 K": [-442, -254, -133, null]}}, "conductivity_over_relaxation_time_1e18_per_ohm_m_s": {"300 K": [0.15, 1.4, 11, null], "600 K": [0.14, 1.4, 11, null], "900 K": [0.13, 1.2, 9.6, null]}, "conductivity_over_relaxation_time_by_axis_1e18_per_ohm_m_s": {"a": {"300 K": [0.14, 1.4, 11, null], "600 K": [0.14, 1.3, 10, null], "900 K": [0.12, 1.2, 9.8, null]}, "c": {"300 K": [0.15, 1.5, 12, null], "600 K": [0.15, 1.4, 11, null], "900 K": [0.13, 1.3, 9.3, null]}}, "fermi_level_above_the_conduction_band_bottom_eV": {"300 K": [-0.01, 0.08, 0.36, null], "600 K": [-0.09, 0.06, 0.32, null], "900 K": [-0.19, 0.0, 0.26, null]}, "conductivity_mass_in_electron_masses": {"300 K": [0.19, 0.2, 0.25, null], "600 K": [0.2, 0.21, 0.27, null], "900 K": [0.22, 0.23, 0.29, null]}, "seebeck_mass_in_electron_masses": {"300 K": [0.18, 0.19, 0.29, null], "600 K": [0.19, 0.2, 0.38, null], "900 K": [0.24, 0.26, 0.48, null]}, "highest_power_factor_over_relaxation_time_1e10_W_per_m_K2_s": {"300 K": 10, "600 K": 36, "900 K": 69}, "doping_at_that_power_factor_per_cm3": {"300 K": 4e+20, "600 K": 5e+20, "900 K": 6e+20}, "seebeck_coefficient_at_that_power_factor_microvolt_per_K": {"300 K": -58, "600 K": -101, "900 K": -130}, "with_a_coefficient_of_at_least_100_microvolt_per_K": {"highest_power_factor_over_relaxation_time_1e10_W_per_m_K2_s": {"300 K": 1.7}, "doping_at_that_power_factor_per_cm3": {"300 K": 7e+18}, "seebeck_coefficient_at_that_power_factor_microvolt_per_K": {"300 K": -131}}, "gap_of_these_bands_eV": 3.07}, "ground_state": {"method": "r²SCAN+rVV10", "program": "dft", "energy_above_hull_meV_per_atom": 0, "magnetic_order": "none"}, "notes_on_the_results": {"notes": ["The bands are r²SCAN's, corrected by a fit to HSE06's own levels at 48 k-points. Near the edges the fit misses a point that is left out of it by about 2 meV, on average.", "The bands have a gap of 3.07 eV, against a gap of 2.94 eV in r²SCAN with spin–orbit coupling.", "Within 0.3 eV of their bottom, the conduction bands have minima at Γ (one valley).", "The sums count the calculated bands' states within 1.2 eV of the band edges, with BoltzTraP2's limit on the Fermi function's argument (fd._FD_XMAX) set to 60. For the second set, our script finds the mean squared velocity at each energy in bins of 0.005 meV, on up to eight randomly shifted k-meshes.", "BoltzTraP2 interpolated the bands from 332 k-points that symmetry leaves distinct, and misses further points near the edges by about 1 meV. The crystal's lattice planes lie up to 11.1 Å apart, so each k-point near a band edge was put on a line of 16 across the zone, at right angles to those planes. As a check, the sums were repeated with lines of half as many, and with a Fourier series that is smoother from one line to the next, each time with other random shifts. That changes the given tables of Seebeck coefficients and conductivities by 4% or less, with a coefficient's size taken as at least 86 μV/K and at most 500.", "A null Seebeck coefficient at one doping is where the Fermi level would lie over 0.5 eV beyond the gap, which wasn't calculated.", "The highest power factor is sought among the dopings of 10¹⁷ to 10²¹ per cm³ that give the coefficient the carriers' own sign, and leave the Fermi level within 0.5 eV of the gap. At 300, 600 and 900 K it is still rising at one of those limits. At 300 K its coefficient is under 100 μV/K in size, so the carriers' own conduction of heat would leave a poor thermoelectric."]}, "run_times": {"this_property": ["r²SCAN single point, 2 runs (6 atoms): 8 s (50 k-points) and 9 s (242 k-points) on 4 vCPUs (AMD EPYC).", "r²SCAN single point with band energies, 2 runs (6 atoms, 50 k-points): 7 s (bands at 19 k-points) and 11 s (bands at 56 k-points) on 4 vCPUs (AMD EPYC).", "r²SCAN+SOC single point with band energies, 2 runs (6 atoms, 50 k-points): 10 s (bands at 32 k-points) and 15 s (bands at 73 k-points) on 16 vCPUs (Intel Xeon).", "r²SCAN+SOC single point with band energies, 2 runs (6 atoms, 50 k-points): 9 s (bands at 5 k-points) and 43 s (bands at 12 k-points) on 4 vCPUs (Intel Xeon).", "Gaussian-process model of a hybrid's correction to the bands, 3 runs: 1 s each on 4 vCPUs (AMD EPYC), summing to 3 s.", "HSE06+SOC single point with band energies, 2 runs (6 atoms, 25 k-points, light settings): 3.8 min (bands at 19 k-points) and 4.9 min (bands at 24 k-points) on 16 vCPUs (Intel Xeon).", "r²SCAN+SOC single point with band energies, 2 runs (6 atoms, 50 k-points): 57 s (bands at 138 k-points) and 60 s (bands at 137 k-points) on 16 vCPUs (Intel Xeon).", "BoltzTraP2, band interpolation and Boltzmann transport, 3 runs (6 atoms, 20 bands): from 27 s (172 irreducible k-points) to 33 s (332 irreducible k-points) on 4 vCPUs (AMD EPYC), summing to 92 s.", "BoltzTraP2, band interpolation and search for valleys (6 atoms, 20 bands, 63 irreducible k-points): 5 s on 4 vCPUs (AMD EPYC).", "Together these used 3.2 vCPU-hours."]}}